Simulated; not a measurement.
{"formula": "MnRh12Pt3", "space_group": "P4/mmm", "property": "electric field gradients and quadrupole couplings", "method": {"name": "r²SCAN", "program": "dft", "known_error": "In our tests on 74 crystals, none a known magnet or with a U, 83 quadrupole couplings lay typically 10% from the measured ones, but small ones can be far off, and in four salts with nearly degenerate d orbitals Fe's Mössbauer splittings were mostly 1.6 to 3 times too large."}, "notes": ["Spin–orbit coupling is left out, which can move the gradients at and beside Pt. In our tests it moved some heavy elements' by next to nothing, and Bi's in Bi₂Se₃ by over half.", "The gradients are those of the magnetic state, whose order, uneven filling of the orbitals or slight distortion can give a site a gradient or an asymmetry that the structure's symmetry forbids.", "The remaining notes are on the crystal's structure and ground state.", "r²SCAN can give a metal moments that are too large, or that the real one lacks, and can choose the wrong order."], "caution": "Some of these results are doubtful; see the notes after them.", "values": {"sites": null}, "structure": {"cell": {"a": 3.827, "c": 15.312}, "sites": [["Mn", "1a", 0, 0, 0], ["Rh", "1c", 0.5, 0.5, 0], ["Rh", "1d", 0.5, 0.5, 0.5], ["Rh", "2h", 0.5, 0.5, 0.2487], ["Rh", "4i", 0, 0.5, 0.1229], ["Rh", "4i", 0, 0.5, 0.3745], ["Pt", "1b", 0, 0, 0.5], ["Pt", "2g", 0, 0, 0.2496]], "relaxed_in": "r²SCAN", "starting_structure": "a calculated one from the Alexandria database"}, "ground_state": {"method": "r²SCAN", "program": "dft", "energy_above_hull_meV_per_atom": 61, "magnetic_order": "ferromagnetic"}, "notes_on_the_results": {"notes": ["The gradients are for atoms at rest. Vzz is the tensor's principal value of largest size, in 10²¹ V/m², and η its asymmetry. A site's number counts its element's sites in the structure's order. None is given as a value, since a gradient at Pt didn't settle.", "The gradient at Pt1 didn't settle, since its Vzz of about −0.02 changes by 0.10 on a coarser mesh of k-points.", "The gradient at Pt2 didn't settle, since its Vzz of about −0.28 changes by 0.16 on a coarser mesh of k-points.", "Vzz at other sites: Mn −0.18, Rh1 −1.07, Rh2 +0.04, Rh3 +0.56, Rh4 +0.33, Rh5 +0.31. Vzz at Rh5 is unsure, since it changes much with the k-points.", "At another element's site that isn't called unsure, a coarser mesh of k-points may change the gradient by up to a quarter, or by 0.04 × 10²¹ V/m² where it is small."]}, "run_times": {"this_property": ["r²SCAN single point with electric field gradients, 2 runs (16 atoms, spin-polarised, 800 eV cutoff): 3.0 min (392 k-points) and 4.9 min (864 k-points) on 16 vCPUs (Intel Xeon)."]}}